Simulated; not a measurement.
{"formula": "C13H8Br2O", "space_group": "Ccc2", "property": "spin–orbit splittings at the band edges", "method": {"name": "r²SCAN with spin–orbit coupling", "program": "dft", "known_error": "In our tests on 11 semiconductors with no atom heavier than tellurium, r²SCAN's split-off energies were typically 5% under the measured ones (in Carrier and Wei, arXiv:cond-mat/0403409), while its gaps are usually too narrow, and its spin splittings have had only one test against measurement (Sakano et al., arXiv:1205.3005)."}, "notes": ["The bands, and so the gap, were made self-consistent with spin–orbit coupling, with no atom moved.", "Coordinates of k are in the reciprocal axes of the conventional cell.", "The remaining notes are on the crystal's structure and ground state.", "In a crystal of molecules, the gap in r²SCAN+rVV10 was typically 35 to 45% narrower than by G₀W₀ in our tests."], "values": {"r²SCAN_gap_without_the_coupling_eV": 3.01, "r²SCAN_gap_with_the_coupling_eV": 3.0, "valence_top_at": "Γ", "conduction_bottom_at": "zone-boundary point k = (0, 1, 0)", "valence_spin_splitting_meV": 0, "valence_spin_splitting_coefficient_α_eV_Å": "under 0.05", "conduction_spin_splitting_meV": 0, "conduction_spin_splitting_coefficient_α_eV_Å": "under 0.05"}, "structure": {"cell": {"a": 7.034, "b": 26.557, "c": 5.964}, "sites": [["C", "4c", 0.25, 0.25, 0], ["C", "8d", 0.1663, 0.1486, 0.4367], ["C", "8d", 0.1762, 0.1956, 0.3367], ["C", "8d", 0.1778, 0.3413, 0.0099], ["C", "8d", 0.1859, 0.3885, 0.1079], ["C", "8d", 0.2354, 0.1071, 0.3213], ["C", "8d", 0.2464, 0.2987, 0.1226], ["H", "8d", 0.1049, 0.1444, 0.602], ["H", "8d", 0.1184, 0.3367, 0.8434], ["H", "8d", 0.1199, 0.2276, 0.4266], ["H", "8d", 0.1324, 0.4214, 0.0206], ["O", "4c", 0.25, 0.25, 0.7941], ["Br", "8d", 0.2213, 0.0433, 0.4631]], "relaxed_in": "r²SCAN+rVV10", "starting_structure": "a measured one from the Crystallography Open Database"}, "ground_state": {"method": "r²SCAN+rVV10", "program": "dft", "energy_above_hull_meV_per_atom": 218, "magnetic_order": "none"}, "notes_on_the_results": {"notes": ["Without the coupling, neither edge is a threefold level that lies clear of the other bands, so no split-off energy is given.", "Spins at the valence edge: the band's two branches lie within 1 meV of each other. Near Γ they have no splitting that is linear in k, or one with a coefficient under 0.05 eV Å. The fit gives about 0.006, which is too small to be resolved here.", "Spins at the conduction edge: the band's two branches lie within 1 meV of each other. Near the zone-boundary point k = (0, 1, 0) they have no splitting that is linear in k, or one with a coefficient under 0.05 eV Å. The fit gives about 0.005, which is too small to be resolved here."]}, "run_times": {"this_property": ["r²SCAN single point (48 atoms, 24 k-points): 22 s on 4 vCPUs (AMD EPYC).", "r²SCAN single point (48 atoms, 80 k-points): 19 s on 16 vCPUs (AMD EPYC).", "r²SCAN single point with band energies, 2 runs (48 atoms, 24 k-points): 11 s (bands at 8 k-points) and 15 s (bands at 28 k-points) on 16 vCPUs (AMD EPYC).", "r²SCAN+SOC single point with band energies (48 atoms, 24 k-points, with a search for the band edges over many further k-points): 98 s on 16 vCPUs (AMD EPYC).", "Together these used 40 vCPU-minutes."]}}